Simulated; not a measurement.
{"formula": "AlCrV2O6", "space_group": "R3", "property": "phonon spectrum", "method": {"name": "harmonic phonons by finite displacements in r²SCAN+U", "program": "The DFT code for the forces and phonopy 4.13 for the interpolation, with our own scripts for the force constants and sums", "known_error": "In our tests of r²SCAN on magnetic insulators, mostly with a U, the highest optical frequency at Γ, without any longitudinal shift, was typically 1% from the measured one and at worst 35% (17 crystals), and the entropy, which lacks the spins' part, up to 22% too low (4)."}, "notes": ["The force constants are from frozen waves at 4 distinct wavevectors, on a superlattice that is at least 9 Å across.", "The LO–TO splitting is from Born charges and ε∞ found by perturbation theory with PBEsol+U, on the crystal as relaxed in PBEsol+U, with a U of 2.8 eV on Cr and 2.4 eV on V, so the longitudinal modes and the highest frequency are less sure than the rest.", "The optical frequencies at Γ are without the shift of the longitudinal modes.", "On a superlattice under 10 Å across the displacements may be off by 5% or more, since it has few of the long waves on which they rest.", "The sums over the modes are given whether or not the crystal survives to each temperature, and leave out anharmonicity, thermal expansion and the spins' part.", "The forces are those of its calculated ferrimagnetic order at 0 K.", "An instability between the calculated wavevectors could be missed, as could a weak one to a uniform strain.", "The Debye temperature is that of a Debye spectrum with the same mean frequency, and can lie far from the usual one, which rests on the sound waves.", "The dispersion's lines are in the reciprocal axes of the conventional cell, and run from Γ up to the wave that doubles the primitive cell. A point with * is interpolated, which is least sure for the lowest branches, and can make a real mode imaginary. At ζ = 0 the longitudinal modes have their shift for that direction. On a superlattice under 10 Å across, a low mode with * can be off by half or more, as one was in our test of HfVGe.", "Wavevectors q are in the reciprocal axes of the conventional cell.", "The remaining notes are on the crystal's structure and ground state.", "In our tests on oxides, the gap in r²SCAN with a U missed measured ones by 0.5 eV on average, and was about as often too wide as too narrow.", "r²SCAN+U can choose the wrong magnetic order, or give one to a crystal that really has none."], "structure": {"cell": {"a": 4.967, "c": 13.514}, "sites": [["Al", "3a", 0, 0, 0], ["Cr", "3a", 0, 0, 0.4971], ["V", "3a", 0, 0, 0.2954], ["V", "3a", 0, 0, 0.7969], ["O", "9b", 0.0333, 0.6871, 0.0651], ["O", "9b", 0.0413, 0.3627, 0.5688]], "relaxed_in": "r²SCAN+U (U = 1 eV on Cr and 1 eV on V)", "starting_structure": "a calculated one from the Alexandria database"}, "values": {"has_imaginary_modes": false, "highest_frequency_cm-1": 729, "optical_frequencies_at_gamma_cm-1": [239, 259, 259, 307, 310, 310, 319, 319, 342, 342, 374, 389, 389, 443, 455, 455, 475, 500, 500, 514, 563, 563, 567, 623, 633, 633, 702], "highest_longitudinal_frequency_at_gamma_cm-1": 712, "frequencies_at_zone_boundary_cm-1": {"q = (0, 0, 3/2)": [150, 150, 171, 171, 226, 243, 303, 304, 304, 348, 362, 362, 388, 388, 399, 399, 421, 447, 447, 460, 489, 489, 571, 571, 590, 611, 626, 626, 708, 729], "q = (0, 1/2, 1)": [154, 184, 213, 215, 233, 257, 262, 271, 296, 334, 342, 353, 378, 391, 400, 409, 419, 444, 473, 488, 496, 526, 549, 550, 562, 597, 641, 665, 680, 704], "q = (1/2, 0, 1/2)": [162, 164, 181, 191, 231, 239, 296, 312, 320, 341, 350, 368, 373, 381, 396, 407, 430, 434, 449, 458, 485, 517, 524, 552, 572, 591, 660, 670, 699, 706]}, "dispersion_cm-1": {"(ζ, 0, 0)": {"ζ = 0": [0, 0, 0, 239, 259, 267, 307, 309, 309, 319, 321, 342, 344, 374, 389, 399, 443, 455, 464, 475, 500, 514, 551, 563, 567, 623, 630, 633, 702, 712], "ζ = 3/4*": [137, 145, 201, 220, 227, 236, 272, 294, 309, 342, 347, 371, 374, 387, 397, 412, 424, 439, 449, 473, 497, 517, 542, 564, 574, 598, 636, 651, 703, 714], "ζ = 3/2": [154, 184, 213, 215, 233, 257, 262, 271, 296, 334, 342, 353, 378, 391, 400, 409, 419, 444, 473, 488, 496, 526, 549, 550, 562, 597, 641, 665, 680, 704]}, "(ζ, ζ, 0)": {"ζ = 0": [0, 0, 0, 239, 259, 267, 307, 309, 309, 319, 321, 342, 344, 374, 389, 399, 443, 455, 464, 475, 500, 514, 551, 563, 567, 623, 630, 633, 702, 712], "ζ = 1/3*": [166, 179, 186, 200, 225, 245, 280, 291, 318, 341, 355, 366, 381, 384, 403, 410, 420, 433, 460, 471, 490, 518, 534, 551, 569, 590, 656, 671, 692, 697], "ζ = 1/2": [154, 184, 213, 215, 233, 257, 262, 271, 296, 334, 342, 353, 378, 391, 400, 409, 419, 444, 473, 488, 496, 526, 549, 550, 562, 597, 641, 665, 680, 704]}, "(0, 0, ζ)": {"ζ = 0": [0, 0, 0, 239, 259, 259, 309, 309, 317, 319, 319, 342, 342, 389, 389, 421, 443, 455, 455, 477, 500, 500, 559, 563, 563, 619, 633, 633, 695, 712], "ζ = 3/4*": [87, 87, 155, 223, 227, 239, 292, 302, 303, 344, 354, 371, 374, 380, 397, 399, 424, 448, 453, 474, 491, 500, 566, 568, 574, 615, 630, 631, 702, 721], "ζ = 3/2": [150, 150, 171, 171, 226, 243, 303, 304, 304, 348, 362, 362, 388, 388, 399, 399, 421, 447, 447, 460, 489, 489, 571, 571, 590, 611, 626, 626, 708, 729]}}, "density_of_states": {"bin_width_cm-1": 40, "percent_of_modes": [0, 0, 1, 3, 5, 7, 6, 7, 8, 10, 10, 7, 6, 7, 7, 2, 5, 6, 0]}, "mean_frequency_cm-1": 415, "mean_frequency_by_element_cm-1": {"Al": 397, "Cr": 310, "V": 298, "O": 474}, "debye_temperature_of_the_mean_frequency_K": 795, "widest_gap_cm-1": 7, "branch_groups": [{"branches": 28, "range_cm-1": [0, 673], "kinetic_energy_percent": {"O": 58, "V": 21, "Cr": 10, "Al": 10}}, {"branches": 2, "range_cm-1": [680, 729], "kinetic_energy_percent": {"O": 85}}], "zero_point_energy_meV_per_atom": 77.1, "vibrational_free_energy_meV_per_atom": {"50 K": 77, "100 K": 77, "200 K": 72, "298 K": 61, "600 K": -7, "1000 K": -152}, "vibrational_entropy_J_per_K_mol_atoms": {"50 K": 0.3, "100 K": 1.9, "200 K": 7.8, "298 K": 14.0, "600 K": 28.4, "1000 K": 40.5}, "isochoric_heat_capacity_J_per_K_mol_atoms": {"50 K": 0.8, "100 K": 4.6, "200 K": 13.0, "298 K": 17.8, "600 K": 22.8, "1000 K": 24.1}, "isochoric_specific_heat_at_298_K_J_per_g_K": 0.644, "mean_on_site_force_constant_N_per_m": {"Al": 278, "Cr": 343, "V": 312, "O": 232}, "rms_displacement_along_one_axis_at_298_K_Å": {"Al": 0.06, "Cr": 0.055, "V": 0.057, "O": 0.066}, "rms_displacement_along_one_axis_at_0_K_Å": {"Al": 0.043, "Cr": 0.036, "V": 0.037, "O": 0.051}, "rms_displacement_by_axis_at_298_K_Å": {"Al": {"c": 0.062, "perpendicular to c": 0.059}, "Cr": {"c": 0.056, "perpendicular to c": 0.054}, "V": {"c": 0.059, "perpendicular to c": 0.056}, "O": {"c": 0.07, "perpendicular to c": 0.064}}}, "ground_state": {"method": "r²SCAN+U", "program": "dft", "energy_above_hull_meV_per_atom": 27, "magnetic_order": "ferrimagnetic"}, "notes_on_the_results": {"notes": ["The zone's boundary is listed only where a wave doubles the cell. The softest mode there has 36% of its kinetic energy on V, 31% on O and 29% on Cr, and moves the atoms mostly perpendicular to c. V moves furthest."]}, "run_times": {"this_property": ["r²SCAN+U single point, 93 runs (spin-polarised): from 19 s (10 atoms, 288 k-points) to 90 s (20 atoms, 144 k-points) on 16 vCPUs, summing to 69 min.", "PBEsol+U single point, 5 runs (10 atoms, spin-polarised): from 7 s (4×4×4 k-mesh, light settings) to 21 s (432 k-points) on 4 vCPUs (AMD EPYC), summing to 52 s.", "PBEsol+U search for the lowest filling of the orbitals, 2 runs (10 atoms, 3×3×3 k-mesh, spin-polarised, light settings): 4 to 16 s each on 4 vCPUs (AMD EPYC).", "PBEsol+U relaxation (10 atoms, 98 k-points, spin-polarised, 5 steps): 14 s on 4 vCPUs (AMD EPYC).", "PBEsol+U single point with band energies (10 atoms, 432 k-points, bands at 139 k-points, spin-polarised): 12 s on 16 vCPUs (AMD EPYC).", "PBEsol+U single point with band energies, 2 runs (10 atoms, 432 k-points, spin-polarised): 16 s (bands at 7 k-points) and 21 s (bands at 22 k-points) on 4 vCPUs (AMD EPYC).", "PBEsol+U DFPT permittivity and Born charges with their ground state (10 atoms, 245 k-points, further k-points of its own for the field's response, spin-polarised): 32 s on 16 vCPUs (AMD EPYC).", "phonopy, phonon spectrum and thermal properties from given force constants (10 atoms): 6 s on 4 vCPUs (AMD EPYC).", "phonopy, phonon density of states from given force constants (10 atoms): 4 s on 4 vCPUs (AMD EPYC).", "phonopy, phonon dispersion from given force constants (10 atoms): 2 s on 4 vCPUs (AMD EPYC).", "Together these used 19 vCPU-hours."]}}